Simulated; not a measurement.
{"formula": "SnVCl6", "space_group": "P-31c", "property": "Mössbauer parameters", "of": {"nucleus": "119Sn"}, "method": {"name": "r²SCAN+rVV10", "program": "dft", "known_error": "In our tests its isomer shifts missed 27 measured ones by 0.12 mm/s on average, and its splittings were typically a quarter off, and too large for tin(II)."}, "notes": ["The parameters are for atoms at rest. Velocities are for the γ ray of 23.87 keV. They are calculated without the U, on the structure and in the magnetic order that r²SCAN+U+rVV10 gave. The splitting has the sign of eQVzz, for the excited level's tabulated quadrupole moment Q of −132 mb (Stone, IAEA, INDC(NDS)-0833, 2021).", "The hyperfine field rests on the calculated magnetic order, leaves out its orbital and dipolar parts, and isn't given as a value. At Sb in Pd₂MnSb it was 15% too large (Phys. Rev. C 13, OSTI 7362589).", "The isomer shift is against CaSnO₃ or SnO₂, from the density at the nucleus by a straight line that is fitted to the measured shifts of 27 sites. How well it ranks similar crystals hasn't been tested.", "Spin–orbit coupling is left out, which can move the gradients at and beside Sn. In our tests it moved some heavy elements' by next to nothing, and Bi's in Bi₂Se₃ by over half.", "The gradients are those of the magnetic state, whose order, uneven filling of the orbitals or slight distortion can give a site a gradient or an asymmetry that the structure's symmetry forbids.", "The remaining notes are on the crystal's structure and ground state.", "In our tests on five chlorides and bromides, the gap in r²SCAN with a U was up to 1.5 eV too narrow.", "r²SCAN+U+rVV10 can choose the wrong magnetic order, or give one to a crystal that really has none."], "caution": "The crystal's structure or ground state is in some doubt; see the notes after the results.", "structure": {"cell": {"a": 6.274, "c": 11.708}, "sites": [["Sn", "2a", 0, 0, 0.25], ["V", "2c", "1/3", "2/3", 0.25], ["Cl", "12i", 0.0177, 0.3333, 0.1312]], "relaxed_in": "r²SCAN+U+rVV10 (U = 1 eV on V)", "starting_structure": "a guess, made by putting other elements into another crystal's structure, and relaxing or resizing it with learned potentials"}, "values": {"sites": {"Sn": {"isomer_shift_mm_per_s": 1.13, "quadrupole_splitting_mm_per_s": -0.1, "Vzz_1e21_V_per_m2": 1.25, "asymmetry": 0.15, "Vzz_axis": "along c", "contact_hyperfine_field_T": null}}}, "ground_state": {"method": "r²SCAN+U+rVV10", "program": "dft", "energy_above_hull_meV_per_atom": 0, "magnetic_order": "antiferromagnetic"}, "notes_on_the_results": {"notes": ["At Sn the calculation gives a contact hyperfine field of size 39.0 T.", "By Löwdin's projections, Sn's valence shell holds 1.15 s and 1.73 p electrons, of which the p orbital along the axis of Vzz holds 0.56 electrons, and the two across it 0.58 each on average. These counts move charge from anions to cations, so they compare only between sites with like neighbours, and to about 0.03 electron. In our tests an imbalance of under 0.2 electron followed the gradient poorly. In a few test crystals an s electron was worth about +3.6 mm/s of shift, and a p electron −0.4.", "The remaining notes are on the crystal's structure and ground state.", "A non-collinear magnetic order, of which none was calculated, is likely to be lower."]}, "run_times": {"this_property": ["r²SCAN+rVV10 single point, 2 runs (32 atoms, spin-polarised): 10 s (12 k-points) and 15 s (54 k-points) on 16 vCPUs.", "r²SCAN+rVV10 single point with electric field gradients (32 atoms, 54 k-points, spin-polarised): 59 s on 16 vCPUs (Intel Xeon).", "r²SCAN+rVV10 single point (32 atoms, 54 k-points, spin-polarised): 33 s on 16 vCPUs (AMD EPYC).", "Together these used 31 vCPU-minutes."]}}